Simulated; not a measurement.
{"formula": "SrMgSb2", "space_group": "Pnma", "property": "electric field gradients and quadrupole couplings", "method": {"name": "r²SCAN+rVV10", "program": "dft", "known_error": "These runs use's own PAW data, which differ from the ground state's."}, "notes": ["The gradients are for atoms at rest. Vzz is the tensor's principal value of largest size. A coupling is the size of eQVzz/h, for the isotope's tabulated quadrupole moment Q (Stone, IAEA, INDC(NDS)-0833, 2021). A site's number counts its element's sites in the structure's order.", "Spin–orbit coupling is left out, which can move the gradients at and beside Sb. In our tests it moved some heavy elements' by next to nothing, and Bi's in Bi₂Se₃ by over half."], "caution": "Some of these results are doubtful; see the notes after them.", "values": {"sites": {"Sr": {"Vzz_1e21_V_per_m2": -0.72, "asymmetry": 0.76, "isotope": "87Sr", "quadrupole_coupling_size_MHz": 5.3, "highest_NQR_line_MHz": 0.841}, "Mg": {"Vzz_1e21_V_per_m2": -0.07, "asymmetry": 0.56, "isotope": "25Mg", "quadrupole_coupling_size_MHz": 0.337, "highest_NQR_line_MHz": 0.096}, "Sb1": {"Vzz_1e21_V_per_m2": -52.4, "asymmetry": 0.17, "Vzz_axis": "along a", "isotope": "121Sb", "quadrupole_coupling_size_MHz": 688, "highest_NQR_line_MHz": 205}, "Sb2": {"Vzz_1e21_V_per_m2": 3.86, "asymmetry": 0.52, "Vzz_axis": "along a", "isotope": "121Sb", "quadrupole_coupling_size_MHz": 50.7, "highest_NQR_line_MHz": 14.5}}}, "structure": {"cell": {"a": 23.613, "b": 4.469, "c": 4.52}, "sites": [["Sr", "4c", 0.11, 0.25, 0.2228], ["Mg", "4c", 0.2503, 0.25, 0.7228], ["Sb", "4c", 0.0015, 0.25, 0.7137], ["Sb", "4c", 0.3257, 0.25, 0.2228]], "relaxed_in": "r²SCAN+rVV10", "starting_structure": "a calculated one from the Alexandria database"}, "ground_state": {"method": "r²SCAN+rVV10", "program": "dft", "energy_above_hull_meV_per_atom": 21, "magnetic_order": "none"}, "notes_on_the_results": {"notes": ["By Löwdin's projections in the DFT code, Sb1's p orbital along the axis of Vzz holds 1.51 electrons, and the two across it 0.97 each on average; Sb2's p orbital along the axis of Vzz holds 1.51 electrons, and the two across it 1.51 each on average. These counts move charge from anions to cations, so they compare only between sites with like neighbours, and to about 0.03 electron. In our tests such counts followed large changes of a gradient, but not always those of about 10%.", "At Sr and Mg, a coarser mesh of k-points may change the gradient by up to a quarter, or by 0.04 × 10²¹ V/m² where it is small.", "The remaining notes are on the crystal's structure and ground state.", "The ground state's bands, in r²SCAN+rVV10, touch or overlap only slightly, and that functional can close a real gap."]}, "run_times": {"this_property": ["r²SCAN+rVV10 single point with electric field gradients (16 atoms, 396 k-points): 1.9 min on 4 vCPUs (Intel Xeon).", "r²SCAN+rVV10 single point with electric field gradients on a coarser k-mesh as a check (16 atoms, 216 k-points): 2.2 min on 4 vCPUs (Intel Xeon).", "r²SCAN+rVV10 single point (16 atoms, 84 k-points): 20 s on 16 vCPUs (AMD EPYC).", "Together these used 22 vCPU-minutes."]}}